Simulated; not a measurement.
{"material": "amorphous B₆₁Si₂₃Y₁₆ oxide", "nominal_atomic_percent": {"B": 23.33, "O": 61.76, "Si": 8.8, "Y": 6.12}, "how_its_cells_were_made": "The learned potential PET-MAD-S 1.6 cooled 6 melts of about 102 atoms (starting temperature 3600 to 4400 K) at 99 to 120 K/ps, with its pressure corrected to DFT's, to 45% of their starting temperature, and then to 300 K in a few ps. VASP, in r²SCAN+rVV10 without spin, then relaxed each glass's atoms and volume at 0 K. Springs kept the hot anions from pairing. So fast a quench leaves more disorder than a real glass has, and the composition may really crystallise or unmix.", "caution": "Some of these results are doubtful; see the notes after them.", "cell": "Number 5 of 6. One cell's values scatter about the glass's.", "atoms_in_the_cell": {"B": 24, "O": 63, "Si": 9, "Y": 6}, "structure": {"method": "A learned potential's quench, last relaxed in r²SCAN+rVV10 by our DFT code.", "cubic_cell_side_angstrom": 11.234, "positions_angstrom": {"B": [[2.26, 6.15, 2.86], [7.08, 7.34, 4.28], [11.23, 10.22, 9.33], [6.62, 1.1, 0.44], [8.26, 5.76, 0.18], [9.06, 5.84, 8.24], [1.56, 1.43, 3.93], [8.83, 0.37, 4.01], [1.99, 6.98, 7.54], [9.55, 1.53, 6.05], [6.68, 8.55, 9.84], [3.22, 3.11, 10.87], [10.0, 3.82, 5.59], [5.6, 7.58, 7.81], [2.46, 4.57, 6.92], [0.37, 7.87, 2.95], [8.09, 4.98, 4.28], [2.2, 8.03, 9.6], [8.38, 1.37, 10.13], [7.15, 1.47, 2.64], [10.57, 0.58, 11.11], [6.18, 3.02, 4.4], [8.78, 10.59, 6.82], [3.58, 5.27, 0.83]], "O": [[5.26, 10.42, 5.19], [2.91, 4.06, 0.64], [7.71, 6.27, 4.9], [0.29, 11.22, 10.23], [2.14, 5.29, 3.89], [9.8, 4.71, 8.46], [8.85, 5.01, 3.12], [7.89, 8.7, 9.29], [1.31, 2.79, 3.55], [1.59, 7.3, 2.7], [2.86, 10.67, 7.05], [5.44, 2.92, 5.54], [1.95, 5.85, 6.81], [0.09, 4.8, 2.09], [11.03, 4.49, 4.99], [6.78, 4.24, 4.15], [0.5, 0.61, 3.68], [9.75, 7.04, 8.28], [3.92, 1.66, 8.0], [3.35, 6.0, 1.98], [3.25, 4.23, 7.96], [5.24, 6.36, 7.4], [7.1, 6.45, 0.15], [9.32, 9.39, 7.2], [4.49, 5.78, 11.23], [2.38, 2.09, 10.73], [5.7, 0.23, 0.91], [8.24, 4.63, 10.57], [4.34, 3.33, 10.11], [9.26, 0.5, 10.67], [8.01, 0.44, 2.93], [8.9, 1.47, 4.84], [10.78, 3.6, 10.65], [0.71, 10.36, 8.17], [7.22, 8.54, 4.93], [7.16, 1.96, 1.36], [8.76, 2.42, 9.34], [2.25, 6.91, 8.94], [5.75, 7.69, 9.24], [5.82, 8.72, 7.13], [10.45, 7.16, 2.97], [2.13, 9.13, 10.14], [9.37, 6.11, 0.85], [2.72, 1.08, 4.42], [6.35, 7.19, 3.18], [0.38, 9.23, 3.1], [10.25, 2.67, 6.32], [7.72, 5.78, 8.09], [2.15, 3.69, 5.91], [7.03, 1.17, 10.37], [0.64, 10.02, 5.56], [1.78, 8.19, 6.99], [4.35, 10.68, 10.06], [10.96, 1.14, 1.0], [9.61, 10.51, 4.24], [10.39, 9.21, 9.58], [5.83, 3.69, 8.17], [6.28, 1.93, 3.58], [8.72, 4.26, 5.47], [9.56, 0.49, 6.92], [4.27, 9.22, 1.19], [7.49, 10.68, 6.43], [6.34, 9.15, 11.01]], "Si": [[11.23, 10.38, 4.13], [6.4, 9.57, 5.85], [1.31, 4.09, 4.55], [9.31, 8.55, 8.57], [1.54, 9.8, 6.86], [10.04, 5.72, 2.3], [9.49, 3.8, 9.78], [4.36, 3.12, 8.46], [5.03, 10.17, 0.17]], "Y": [[2.63, 0.24, 9.28], [4.23, 0.88, 5.84], [6.53, 4.83, 6.41], [6.07, 5.37, 9.66], [0.71, 3.02, 1.07], [5.41, 7.44, 1.36]]}}, "density": {"method": "The volume that VASP's r²SCAN+rVV10 gave after the learned potential's quench.", "known_error": "It was 4% from the measured density (root mean square) in 45 oxide glasses and dense films.", "g_per_cm3": 2.41}, "thermal_conductivity": {"method": "Calculated by the harmonic theory of Allen and Feldman, in r²SCAN+rVV10 without spin, by our plane-wave PAW DFT code. That relaxed the cell's atoms again at its volume, to 0.003 eV/Å, and found its force constants by perturbation theory, at 500 eV and Γ. They were interpolated to 4×4×4 wavevectors, with the long-ranged forces of the Born charges. A mode's diffusivity sums its couplings to the others by the heat flux, and we gave that sum's delta function a Gaussian's standard deviation of 1.7 meV, which is four spacings of the lower half of the modes. The modes have Bose–Einstein statistics, and the structure is frozen at every temperature. Anharmonicity, the long free paths of sound waves, any electrons' heat and a film's interfaces are left out.", "known_error": "It usually reads low, and it failed its check on films. For about 55 bulk oxide glasses at room temperature, it gave a median 0.8 of the measured value, and 0.65 to 1.1 for eight in ten. About a quarter of those were measured as diffusivities, which we multiplied by our own heat capacities. For 19 oxide and nitride films the median was 0.8 too, but that range was 0.5 to 1.6, and it predicted the changes between one laboratory's films no better than assuming none. In–Zn and In–Ga–Zn oxides read 0.45 to 0.75, and no oxide of Hf or Zr could be checked. Other temperatures are nearly unchecked, and the cold values can be much lower still, as Si₃N₄'s was at 100 K.", "at_300_k_w_per_m_k": 0.535, "along_x_y_and_z_at_300_k_w_per_m_k": [0.427, 0.72, 0.458], "by_temperature_w_per_m_k": {"100 K": 0.305, "150 K": 0.391, "200 K": 0.452, "250 K": 0.498, "300 K": 0.535, "400 K": 0.593, "500 K": 0.634, "600 K": 0.665}}, "dielectric_response": {"method": "Perturbation theory in r²SCAN+rVV10 by our DFT code, on a shifted 2×2×2 mesh, with the ions' part from the harmonic modes at Γ. One soft mode can dominate that part in a cell.", "known_error": "These weren't themselves checked against measurements. In 356 oxide cells both constants were a median 2% above those of a method in VASP, whose static constant erred by about 25% against measured oxides. That one was 1.6 to 1.8 times too high for five of nine films with much La or Zr, and only 0.4 to 0.6 of the four highest measured constants, those of Nb₂O₅, SrTa₂O₆, LaLuO₃ and a bismuth borate.", "electronic_dielectric_constant": 2.33, "static_dielectric_constant": 4.81, "mean_born_charges_e": {"B": 2.22, "O": -1.65, "Si": 3.3, "Y": 3.47}}, "notes_on_the_results": {"caution": ["In this cell, as last relaxed in r²SCAN+rVV10 by our DFT code, boron has only two neighbours within 2 Å at 1 of 24 sites. The learned potential's fast quench often leaves such atoms, which a real glass needn't have. In r²SCAN+rVV10, cells with them typically have a harmonic mode at 1,800 to 2,100 cm⁻¹, which cells without them lack."]}, "run_times": ["r²SCAN+rVV10 relaxation, perturbation theory with a field and Allen–Feldman sums in our DFT code (102 atoms): 479 s on 16 vCPUs (AMD EPYC)."]}